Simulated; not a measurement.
{"formula": "AgPF6", "space_group": "R-3m", "property": "refractive index and optical absorption", "method": {"name": "r²SCAN+rVV10 by independent particles, moved to HSE06's gap, without excitons, local fields, phonons or spin–orbit coupling", "program": "dft", "known_error": "In our tests on 54 crystals with direct gaps over 1.2 eV, it missed the refractive index measured below the gap by 3% on average, while Abbe numbers were about a quarter too high, and absorption near the edge was often only half the measured."}, "notes": ["The onsets rest on HSE06's gap, which is too narrow in such halides, and leave out excitons, which lower a real edge and so take back part of that error. In our tests on five, that gap lay from 1.5 eV under the measured edge of absorption to 0.3 above it.", "The remaining notes are on the crystal's structure and ground state.", "r²SCAN+rVV10 puts Cu's and Ag's filled d levels too high, so such a compound's gap is typically 1 to 2 eV too narrow, and can close."], "caution": "Some of these results are doubtful; see the notes after them.", "values": {"refractive_index_at_long_wavelengths": 1.49, "electronic_permittivity": 2.22, "refractive_index_at_589_nm": 1.5, "refractive_index_at_589_nm_by_polarisation": {"across c": 1.49, "along c": 1.5}, "birefringence_at_long_wavelengths": 0.01, "birefringence_at_589_nm": 0.01, "abbe_number": 110, "onset_of_direct_absorption_at_1_per_μm_eV": 6.78, "onset_above_band_gap_eV": 0.98, "onset_of_direct_absorption_at_10_per_μm_eV": 9.21, "direct_absorption_at_589_nm_per_μm": 0, "efficiency_of_an_ideal_solar_cell_0.5_μm_thick_by_direct_absorption_percent": 0.0}, "structure": {"cell": {"a": 6.956, "c": 6.546}, "sites": [["Ag", "3a", 0, 0, 0], ["P", "3b", 0, 0, 0.5], ["F", "18h", 0.1091, 0.8909, 0.6439]], "relaxed_in": "r²SCAN+rVV10", "starting_structure": "a calculated one from the Alexandria database"}, "ground_state": {"method": "r²SCAN+rVV10", "program": "dft", "energy_above_hull_meV_per_atom": 0, "magnetic_order": "none"}, "notes_on_the_results": {"notes": ["Every transition is moved up by 1.71 eV, which makes the least direct gap 5.84 eV, as in HSE06. The band gap in HSE06 is 5.80 eV, and without phonons nothing is absorbed between the two.", "The transition across r²SCAN+rVV10's least direct gap, at Γ, is forbidden or nearly so: its Kane energy 2|p|²/m is under 0.01 eV. The first transition at that point whose mean Kane energy is 1 eV or more lies 2.65 eV higher.", "Direct absorption that is under 1 per μm, but can still matter in a thick piece, begins at the least direct gap of 5.84 eV.", "Some polarisation reaches 1 per μm at 6.64 eV, and at 7.50 eV all of them do, a spread of 0.86 eV. By axis, it is first reached at 6.64 eV across c and 7.50 eV along c.", "Up to 13 eV, the mean ε₂, smoothed by 0.1 eV, has peaks of 1.2 at 10.4 eV and 2.4 at 12.5 eV.", "Spin–orbit coupling, which is left out, narrows the least direct gap by 0.20 eV, and may move the onsets by as much.", "The remaining notes are on the crystal's structure and ground state.", "The crystal's relaxation began in space group C2/m with 8 atoms in the primitive cell, and ended within 0.03 Å of the higher symmetry of space group R-3m.", "The crystal's strongest bonds, judged by their lengths, formed layers before its relaxation, and now form a three-dimensional network."]}, "run_times": {"this_property": ["HSE06 single point with band energies (8 atoms, 60 k-points, bands at 5 k-points): 7 s on 16 vCPUs (AMD EPYC).", "r²SCAN+rVV10 single point with independent-particle optics (8 atoms, 192 k-points, 48-point k-mesh for the optics, 55 bands, k·p interpolation between the k-points): 24 s on 4 vCPUs (AMD EPYC).", "r²SCAN+rVV10 single point with independent-particle optics (8 atoms, 192 k-points, 1 k-point for the optics, 14 empty bands): 13 s on 4 vCPUs (AMD EPYC).", "Together these used 4.3 vCPU-minutes."]}}